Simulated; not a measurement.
{"formula": "ScTaO4", "space_group": "P2/c", "property": "point defect", "of": {"defect": "interstitial Sc"}, "method": {"name": "r²SCAN supercell at one k-point, searched from several starting structures in PBEsol, corrected for its size, and set against HSE06's band edges, with the energies of the states that are stable or nearly so from a larger supercell of 240 atoms", "program": "VASP 6.6.1, with our DFT code for the band edges and the permittivity, and pydefect 0.10.1 for the correction", "known_error": "This sort of defect wasn't checked systematically, but donors' levels deeper than 0.1 eV were 0.4 eV from measured ones on average, and anion vacancies' 0.6 eV; formation energies were 0.5 eV off for Schottky and Frenkel pairs, nearly all in halides, and a like calculation of neutral oxygen vacancies was 0.8 eV off; those tests had no larger supercell."}, "notes": ["Charges from +3 to −1 were calculated, in a supercell of 96 atoms whose images lie 11.2 Å apart. There, at one mean-value k-point, away from Γ, VASP relaxed 27 defect structures with PBEsol, and then, with r²SCAN, the best at each charge that the defect held. A relaxation stops, often at its first step in the second functional, once it is predicted to gain under 4 meV more in the first or 8 meV in the second, and that gain is counted. One that runs out of steps may have up to 50 meV left. The size correction (after Kumagai and Oba) uses a static permittivity of 19 to 28 by axis.", "Where Sc has a partly filled d or f shell, its levels are less sure, since r²SCAN misplaces such a shell.", "Each charge's spin was chosen in PBEsol, at a k-point that splits degenerate levels, so a higher one may be the true one. Only its likeliest places were calculated, so a lower one may have been missed. Only the nearest neighbours are listed, so longer bonds may be left out. In such a compound of Ta, HSE06's gap may be too wide as well as too narrow, and the levels' depths err with it. The edges' error also passes into the formation energies of charged states, and of those with a shallow or localised carrier.", "The remaining notes are on the crystal's structure and ground state.", "In a wide-gap oxide of Ti, V, Nb, Ta, Mo or W, the gap in r²SCAN is typically 0 to 15% below the measured edge of absorption, by our tests."], "caution": "The crystal's structure or ground state is in some doubt; see the notes after the results.", "structure": {"cell": {"a": 4.806, "b": 5.69, "c": 5.111, "beta": 91.41}, "sites": [["Sc", "2e", 0, 0.177, 0.25], ["Ta", "2f", 0.5, 0.6777, 0.25], ["O", "4g", 0.2358, 0.1159, 0.5944], ["O", "4g", 0.2824, 0.3932, 0.0646]], "relaxed_in": "r²SCAN", "starting_structure": "a calculated one from the Materials Project"}, "values": {"host_band_gap_eV": 5.8, "stable_charges": [3, 2, 1, 0, -1], "transition_levels": [{"charges": "+3/+2", "above_valence_band_eV": 4.18, "below_conduction_band_eV": 1.62}, {"charges": "+2/+1", "above_valence_band_eV": 4.51, "below_conduction_band_eV": 1.29}, {"charges": "+1/0", "above_valence_band_eV": 4.8, "below_conduction_band_eV": 1.0}, {"charges": "0/-1", "above_valence_band_eV": 5.05, "below_conduction_band_eV": 0.75}], "formation_energy_with_fermi_level_at_valence_band_top_eV": {"+3": -8.75, "+2": -4.57, "+1": -0.06, "0": 4.74, "-1": 9.79}, "formation_energy_with_fermi_level_in_mid_gap_eV": -0.05, "growth_for_these_energies": {"favours_the_defect": "most", "chemical_potentials_from_elements_at_0_K_eV": {"Sc": -2.9}, "in_equilibrium_with": ["elemental Ta", "solid Sc₂O₃ from the Materials Project"]}, "opposite_growth": {"chemical_potentials_from_elements_at_0_K_eV": {"Sc": -8.42}, "in_equilibrium_with": ["O₂ gas at 1000 K and 1 bar", "solid Ta₂O₅ (structure by analogy)"], "adds_to_formation_energy_eV": 5.52}, "unpaired_electrons": {"+3": 0, "+2": 1, "+1": 0, "0": 1, "-1": 0}, "capture_of_a_carrier": {"charge_before": 2, "captures": "hole", "zero_phonon_line_eV": 4.18, "relaxation_energy_eV": 0.61, "mean_phonon_energy_meV": 73, "huang_rhys_factor": 8.3, "classical_barrier_to_nonradiative_capture_eV": 5.21, "emission_peak_if_radiative_eV": 3.57, "emission_width_at_300_K_eV": 0.53}}, "ground_state": {"method": "r²SCAN", "program": "our DFT code", "energy_above_hull_meV_per_atom": 0, "magnetic_order": "none"}, "notes_on_the_results": {"notes": ["Aligned by the mean electrostatic potential, HSE06's valence-band top lies 0.70 eV below r²SCAN's, and its conduction-band bottom 0.45 eV above r²SCAN's, whose gap is 4.65 eV with the supercell's settings. These values leave out spin–orbit coupling, which hardly changes the ground state's gap. Unless it is said below, a deep level stays put while those edges move, so its depth changes by that edge's shift.", "With r²SCAN, VASP also relaxed the states that are stable or nearly so in a larger supercell, of 240 atoms whose images lie 15.4 Å apart, and corrected them likewise. That changed their energies by +0.12 eV at +3, +0.06 eV at +2, +0.01 eV at +1, −0.03 eV at 0 and −0.03 eV at −1. The results include those changes, while the structures, the relaxation that follows a capture and any other state's energy are the first cell's. Counting from the valence-band top, the first cell alone gave (+3/+2) at 4.24 eV; (+2/+1) at 4.55 eV; (+1/0) at 4.85 eV; (0/−1) at 5.05 eV. A still larger cell might move the formation energy by up to as much again, either way.", "At a charge of +3, it has 6 O at 2.00 to 2.08 Å. At a charge of +2, with one unpaired electron and 53% of the atoms' spin on three Sc, it has 6 O at 2.04 to 2.12 Å. At a charge of +1, it has 6 O at 2.06 to 2.14 Å. At a charge of 0, with one unpaired electron and 39% of the atoms' spin on one Ta, it has 6 O at 2.07 to 2.14 Å. At a charge of −1, it has 6 O at 2.05 to 2.22 Å.", "From its element at 0 K, whatever else that would form, it costs 2.90 eV less.", "At a charge of +2 the defect can capture a hole from the valence-band top, which frees 4.18 eV. The atoms then move, by 1.5 amu^½ Å in mass-weighted distance, and give 0.61 eV to phonons, so the emission peaks at 3.57 eV. Of that relaxation, 0.34 eV is the correction for the cell's size, mostly for the ions' polarisation beyond it. The motion and its forces are only those within the cell. By the forces that set off that motion, the phonons' mean energy is 73 meV, and so the Huang–Rhys factor is 8.3. That makes the band 0.50 eV wide at half its height in the cold, and 0.53 eV at 300 K. The two states' parabolas cross 5.2 eV up, which is the classical barrier to capture without light. Any error in HSE06's gap passes into these energies. Stiff modes rule the phonons' mean energy, so the Huang–Rhys factor is a lower bound. The hole is taken from its band's edge, though by this method it first traps itself in this crystal, by 0.59 eV, which would lower the zero-phonon line by as much. In our tests in GaN, this method's emission peaks were 0.15 to 0.9 eV too low.", "O₂ is taken as no richer than at 1000 K and 1 bar, and all else is at 0 K. With the Fermi level less than 2.92 eV above the valence-band top its energy is below zero, so it would form until it had pushed the Fermi level back.", "The remaining notes are on the crystal's structure and ground state.", "Learned potentials relaxed some other structures of this formula and put them higher, and DFT didn't calculate them, so one may still be lower."]}, "run_times": {"this_property": ["Our DFT code, r²SCAN single point (12 atoms, 72 k-points): 14 s on 4 vCPUs (AMD EPYC 7R43).", "Our DFT code, HSE06 single point with band energies (12 atoms, 40 k-points, bands at 13 k-points): 68 s on 16 vCPUs (AMD EPYC).", "Our DFT code, r²SCAN single point with band energies (12 atoms, 144 k-points, bands at 4 k-points): 10 s on 4 vCPUs (AMD EPYC).", "Our DFT code, r²SCAN DFPT Γ-point phonons, permittivity and Born charges with their ground state (12 atoms, 72 k-points, further k-points of its own for the field's response): 18 s on 16 vCPUs (AMD EPYC).", "pydefect, finite-size charge corrections, 34 runs: 1 to 5 s each on 4 vCPUs, summing to 78 s.", "Its runs, timed or not, include those on the perfect crystal, and any on an element, but not those behind its hull of competing phases."]}}